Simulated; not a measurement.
{"series": "CH3CHCH2* → CH2CHCH2* + H* on Ir(211)", "what_changes": "the layer that covers the face", "about": "These values are gathered from the members' own records, and the series may have further members that aren't given here. A pair of members is compared in the methods that have both. The methods disagree on it if two put it in opposite orders, each by more than any stated margin, and it's otherwise too close to tell if one is within that margin. Signs are counted likewise. A percentage is null where the mean size is within the margin. Agreement between methods doesn't show that they're right.", "quantities": [{"quantity": "the top above the free molecule, in eV", "methods_and_checks": ["Plane-wave PAW DFT. rev-vdW-DF2 made the structures and vibrations, from starts that learned potentials proposed, and r²SCAN+rVV10, optB88-vdW and RPBE are single points on those structures. optB88-vdW is close kin to rev-vdW-DF2, so their agreement shows little. RPBE has no dispersion, so it binds large fragments too weakly, to the slab and to each other. A star marks what is adsorbed. Energies are electronic, with no zero-point energy unless they say so. PET-MAD ran with D3 dispersion. A covered cell keeps its whole layer, and no barrier to getting through that is counted. Against 15 barriers of small molecules on Ru, Rh, Ir and NiAl, derived from measurements (three are those of functionals that match molecular beams, one of them RPBE), the mean absolute error was 0.41 eV (46% of the mean size) in rev-vdW-DF2, 0.50 (55%) in r²SCAN+rVV10, 0.35 (39%) in optB88-vdW and 0.16 (18%) in RPBE. On average rev-vdW-DF2 put the 7 from the gas 0.56 eV (77%) too low, the 5 splittings on the surface 0.29 eV (31%) too low and the 3 recombinations 0.28 eV (22%) too high. In rev-vdW-DF2, 29 differences between them of over 0.2 eV (0.87 on average) were 58% off, and 86% had the right sign. So rev-vdW-DF2 missed our pass mark (0.2 eV and 25%, with differences under 50% off and 85% right in sign). RPBE met it. Trends between faces are barely tested. No measured case had a halogen, a precursor or a large ligand, or was on Mo or a silicide. That check is of clean faces. Among spectators only two values were checked, water's binding among O on Ru and CO's barrier to burning among O on Rh (with 0.44 of a layer, against the measured 0.5), and the mean absolute error was 0.18 eV (20% of the mean size) in rev-vdW-DF2, 0.33 (37%) in r²SCAN+rVV10, 0.18 (21%) in optB88-vdW and 0.27 (30%) in RPBE. These are too few for a pass."], "members": [{"member": "none", "rev-vdW-DF2": -1.83, "r²SCAN+rVV10": -2.2, "optB88-vdW": -1.69, "RPBE": -0.85}, {"member": "O*, 4 in the cell, or 3.7 a nm²", "note": "Its own record lists doubts.", "rev-vdW-DF2": -0.81, "r²SCAN+rVV10": -1.08, "optB88-vdW": -0.71, "RPBE": 0.24}, {"member": "CO*, 8 in the cell, or 7.3 a nm²", "note": "Its own record lists doubts. ", "rev-vdW-DF2": -1.04, "r²SCAN+rVV10": -1.38, "optB88-vdW": -0.98, "RPBE": 0.52}], "agreement": {"margin": 0.05, "all methods but RPBE": {"on_each_member's_sign": {"agree": 3, "disagree": 0}, "on_each_pair's_order": {"agree": 3, "disagree": 0}}, "all methods": {"on_each_member's_sign": {"agree": 1, "disagree": 2}, "on_each_pair's_order": {"agree": 2, "disagree": 1}}, "r²SCAN+rVV10 against rev-vdW-DF2": {"on_each_member's_sign": {"agree": 3, "disagree": 0}, "on_each_pair's_order": {"agree": 3, "disagree": 0}, "mean_difference": -0.327, "mean_absolute_difference_as_percent_of_the_mean_size": 26.6, "mean_absolute_difference_in_changes_between_members_as_percent_of_their_mean_size": 9.8}, "optB88-vdW against rev-vdW-DF2": {"on_each_member's_sign": {"agree": 3, "disagree": 0}, "on_each_pair's_order": {"agree": 3, "disagree": 0}, "mean_difference": 0.1, "mean_absolute_difference_as_percent_of_the_mean_size": 8.2, "mean_absolute_difference_in_changes_between_members_as_percent_of_their_mean_size": 7.8}, "RPBE against rev-vdW-DF2": {"on_each_member's_sign": {"agree": 1, "disagree": 2}, "on_each_pair's_order": {"agree": 2, "disagree": 1}, "mean_difference": 1.2, "mean_absolute_difference_as_percent_of_the_mean_size": 97.6, "mean_absolute_difference_in_changes_between_members_as_percent_of_their_mean_size": 56.9}}}]}